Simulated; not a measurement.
{"step": "Ru(acac)3* + H* → Ru(acac)2* + Hacac*", "abbreviations": {"Hacac": "acetylacetone (enol), C5H8O2", "acac": "acetylacetonate, C5H7O2"}, "face": "Ru(0001)", "about": "Part of a network of reactions for the thermal atomic layer deposition of Ru on itself. The slab was cut from the crystal at rev-vdW-DF2's lattice (a = 2.711, c = 4.276 Å), and is 6.4 Å thick, with its lowest 50% of atoms held. In rev-vdW-DF2's tests of this slab with Cl, CO and an adatom, a finer k-mesh than the energies' moved an energy of adsorption by up to 0.01 eV (0.5%), a wider cell (where the site was the same) by 0.01 eV (0.6%), and more held layers by 0.07 eV (3.3%), where the percentages are of those energies' mean size.", "method": "Plane-wave PAW DFT in our DFT code. rev-vdW-DF2 made the structures and vibrations, from starts that learned potentials proposed, and r²SCAN+rVV10, optB88-vdW and RPBE are single points on those structures. optB88-vdW is close kin to rev-vdW-DF2, so their agreement shows little, and RPBE has no dispersion, so it binds large fragments too weakly. A star marks what is adsorbed. Each fragment is alone in its cell on a clean face, where a film that grows is crowded and rough. Energies are electronic, with no zero-point energy unless they say so. The slab is Ru100, with its lowest 50 atoms held, in a cell of 1.59 nm² by 27.5 Å, with a dipole correction. Its k-mesh is 2×2 shifted for structures and 3×3 shifted for energies, which are extrapolated from a Gaussian smearing of 0.2 eV. Each energy had a search for lower electronic states. rev-vdW-DF2's also tested for a magnet, and the other methods have spin only where it found one. Wavenumbers are with the slab held still, so by the reduced mass the stretch of a bond to one of its atoms is too low, by up to about half where that atom is much the lighter. Reactants and products are each at their lowest found, and apart, from runs that aren't among those timed here. For a metal complex that any cycle doses, a whole silane, H2, O2, O3 and N2O, that is only among the forms in which it lands from the gas. Atoms count as bonded within 1.22 times the sum of their covalent radii plus 0.1 Å, and hollows of different stacking aren't told apart.", "search": "The learned potential PET-MAD began 64 scans, and refined the lowest. Another learned potential climbed from 32 copies of the lowest tops. DFT tried 2 of the lowest paths, and a lower one may exist. Moves between sites and conformers are taken to be faster than the step. One calculator jumped between all these structures, which is the likely cause of any warning on its trajectory's energy.", "known_errors": ["Against 15 barriers of small molecules on Ru, Rh, Ir and NiAl, derived from measurements (three are those of functionals that match molecular beams, one of them RPBE), the mean absolute error was 0.41 eV (46% of the mean size) in rev-vdW-DF2, 0.50 (55%) in r²SCAN+rVV10, 0.35 (39%) in optB88-vdW and 0.16 (18%) in RPBE. On average rev-vdW-DF2 put the 7 from the gas 0.56 eV (77%) too low, the 5 splittings on the surface 0.29 eV (31%) too low and the 3 recombinations 0.28 eV (22%) too high. In rev-vdW-DF2, 29 differences between them of over 0.2 eV (0.87 on average) were 58% off, and 86% had the right sign. So rev-vdW-DF2 missed our pass mark (0.2 eV and 25%, with differences under 50% off and 85% right in sign). RPBE met it. Trends between faces are barely tested. No measured case had a halogen, a precursor or a large ligand, or was on Mo or a silicide.", "In all 26 whole reactions that were checked against tabulated enthalpies (of metal halides, carbonyls and RuO₄), all four methods put the way from the gaseous precursor to the film too far uphill, by a mean 1.6 to 1.9 eV a molecule (47% to 57% of the mean size). Their spread doesn't show this error, and how it's shared among the steps is unknown.", "A random 162 steps were searched again on PET-MAD alone, about three times as hard and from another seed. In rev-vdW-DF2 its top was over 0.1 eV lower (about 14% of a typical barrier) in 24, and that much higher in 11. Only 10 of the lower ones were converged saddles that lead to the products, and those were at most 0.5 eV lower.", "As a test of the program alone, VASP made r²SCAN+rVV10 single points on the same structures for 1099 steps of smaller fragments without spin. Its barriers differed from our DFT code's by a mean 0.004 eV (0.6% of their mean size), and by at most 0.03."], "outcome": "On the lowest proposed path DFT couldn't converge this step's saddle, so the barrier is only an estimate, which may be too high or too low. The top is no stationary point: DFT relaxed it with its reacting coordinates held where PET-MAD's path was highest, and with springs on any other bond within the adsorbate that was about to part. Its distances from the slab were held too, as a first relaxation slid away from that point or was otherwise unsound. ", "reaction_energy_eV": {"rev-vdW-DF2": -1.18, "r²SCAN+rVV10": -1.3, "optB88-vdW": -0.93, "RPBE": -0.16, "range": "1.14 eV, 128% of their mean size (0.37 eV without RPBE)", "signs": "agree"}, "in_rev-vdW-DF2": {"apart": {"Ru(acac)3*": "Ru to 1 Ru; C to 1 Ru (×5); O to 1 Ru (×3)", "H*": "H to 3 Ru", "Ru(acac)2*": "Ru to 3 Ru; C to 1 Ru (×6); O to 1 Ru (×4)", "Hacac*": "C to 1 Ru (×3); O to 1 Ru (×2)"}, "at_the_top": {"bonds_to_the_slab_Å": {"C6–Ru(s)": [2.17], "O7–Ru(s)": [2.07], "C8–Ru(s)": [2.21], "C10–Ru(s)": [2.28], "O15–Ru(s)": [2.16], "C34–Ru(s)": [2.14], "O35–Ru(s)": [2.02], "C36–Ru(s)": [2.22], "H44–Ru(s)": [1.8, 1.9]}, "own_bonds_Å": {"C2–C6": 1.51, "Ru1–O7": 2.06, "C6–O7": 1.38, "C6–C8": 1.44, "C8–C10": 1.47, "C10–C11": 1.52, "Ru1–O15": 2.03, "C10–O15": 1.37, "C16–C20": 1.51, "Ru1–O21": 2.02, "C20–O21": 1.28, "C20–C22": 1.41, "C22–C24": 1.39, "C24–C25": 1.5, "Ru1–O29": 2.01, "C24–O29": 1.29, "C30–C34": 1.53, "Ru1–O35": 2.18, "C34–O35": 1.41, "C34–C36": 1.5, "C36–C38": 1.46, "C38–C39": 1.51, "Ru1–O43": 2.23, "C38–O43": 1.26}, "bader_charge_e": -1.32, "bader_charges_e": {"Ru1": 1.43, "C2": 0.02, "C6": 0.43, "O7": -1.01, "C8": -0.12, "C10": 0.43, "C11": 0.01, "O15": -0.99, "C16": 0.02, "C20": 0.75, "O21": -1.06, "C22": -0.05, "C24": 0.71, "C25": 0.02, "O29": -1.06, "C30": 0.03, "C34": 0.38, "O35": -1.0, "C36": -0.18, "C38": 0.83, "C39": -0.01, "O43": -1.11}, "work_function_eV": {"clean": 5.29, "with_it": 3.9}, "d_band_centre_of_the_bonded_atoms_when_clean_eV": -1.46, "largest_move_of_a_slab_atom_Å": 0.2}}, "notes": ["Ru(acac)3* is taken as it lands from the gas, with no full bond from its Ru to the slab. A form with one may be much lower, and may be the one in which it lands on another face.", "Whatever has over nine atoms other than H is in a wider cell than the rest. Each energy is taken against its own cell's clean slab."], "run_times": ["a search for a fragment's poses with the learned potential PET-MAD (143 atoms): 813 s on 16 vCPUs (AMD EPYC).", "a search for a step's saddles with the learned potential PET-MAD (144 atoms): 5,432 s on 16 vCPUs (AMD EPYC).", "rev-vdW-DF2 search for a saddle and its ends in our DFT code, with the learned potential PET-MAD choosing the steps (144 atoms): 7,096 s on 16 vCPUs (AMD EPYC).", "rev-vdW-DF2 relaxation of a slab in our DFT code (100 atoms): 82 s on 16 vCPUs (AMD EPYC).", "rev-vdW-DF2 single point on a slab in our DFT code, with a search for lower electronic states, 3 runs (100 to 144 atoms): 43 to 1,560 s each on 16 vCPUs (AMD EPYC).", "r²SCAN+rVV10 single point on a slab in our DFT code, with a search for lower electronic states, 2 runs (100 to 144 atoms): 330 to 809 s each on 16 vCPUs (AMD EPYC).", "optB88-vdW single point on a slab in our DFT code, with a search for lower electronic states, 2 runs (100 to 144 atoms): 94 to 228 s each on 16 vCPUs (AMD EPYC).", "RPBE single point on a slab in our DFT code, with a search for lower electronic states, 2 runs (100 to 144 atoms): 73 to 203 s each on 16 vCPUs (AMD EPYC).", "searches for saddles and their ends with a learned potential, and not DFT (144 atoms): 38 s on one shared H100.", "rev-vdW-DF2 relaxation of a held top in our DFT code, with the learned potential PET-MAD choosing the steps (144 atoms): 392 s on 16 vCPUs (AMD EPYC).", "rev-vdW-DF2 force constants of an adsorbate by finite differences in our DFT code, 8 runs (144 atoms): 1,749 to 2,303 s each on 16 vCPUs (AMD EPYC)."]}